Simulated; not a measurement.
{"formula": "Ba2CrO4", "space_group": "P2_1/c", "property": "magnetic ground state among collinear orders", "method": {"name": "r²SCAN+U (U = 1 eV on Cr)", "program": "dft", "known_error": "On oxides and halides with a U in our tests, it told rightly whether a magnet has a net moment or is an antiferromagnet in 158 of 184, missed measured ordered moments by 0.3 μB on average, and gave an order to 10 of 11 that really have none. Its competing phases and elements may have used any of our builds. Put on one zero, their energies agreed within 0.13 meV per atom in nine of ten, but about one magnetic run in fifty ended in another state."}, "notes": ["The moments are spins alone, and a site's is that within a sphere whose radius is about 0.4 of its atom's shortest bond.", "In our tests on oxides, the gap in r²SCAN with a U missed measured ones by 0.5 eV on average, and was about as often too wide as too narrow."], "caution": "Some of these results are doubtful; see the notes after them.", "structure": {"cell": {"a": 5.973, "b": 7.636, "c": 11.802, "beta": 117.62}, "sites": [["Ba", "4e", 0.0358, -0.0024, 0.3036], ["Ba", "4e", 0.3156, 0.6533, 0.5742], ["Cr", "4e", 0.3367, 0.2184, 0.5803], ["O", "4e", 0.1476, 0.178, 0.1403], ["O", "4e", 0.2199, 0.1848, 0.9246], ["O", "4e", 0.2993, 0.5089, 0.0758], ["O", "4e", 0.3451, 0.7169, 0.3346]], "relaxed_in": "r²SCAN+U (U = 1 eV on Cr)", "starting_structure": "a guess, made by putting other elements into another crystal's structure, and relaxing or resizing it with learned potentials"}, "values": {"magnetic_order": "antiferromagnetic", "kind_of_order_is_decided_in_this_method": false, "net_moment_μB_per_formula_unit": 0.0, "site_moments_μB": {"Cr": [1.48, -1.48]}, "list_of_orders": [{"order": "spins opposed in none of the Cr–Cr pairs at 4.69 Å, all at 4.88 Å and all at 5.21 Å", "energy_meV_per_magnetic_atom": -0.6}, {"order": "spins opposed in all of the Cr–Cr pairs at 4.69 Å, all at 4.88 Å and half at 5.21 Å", "energy_meV_per_magnetic_atom": -0.6}, {"order": "spins opposed in all of the Cr–Cr pairs at 4.69 Å, none at 4.88 Å and half at 5.21 Å", "energy_meV_per_magnetic_atom": -0.5}, {"order": "the ground state's order (spins opposed in all of the Cr–Cr pairs at 4.69 Å, all at 4.88 Å and all at 5.21 Å)", "energy_meV_per_magnetic_atom": -0.4}, {"order": "parallel spins", "energy_meV_per_magnetic_atom": 0}]}, "ground_state": {"method": "r²SCAN+U", "program": "dft", "energy_above_hull_meV_per_atom": 0}, "notes_on_the_results": {"notes": ["By their coarse meshes of k-points, the list's energies can be several meV off.", "The lowest orders that were compared lie within 1 meV per magnetic atom of each other, so in this method the crystal would order only below about 10 K, if at all, unless other pairs of spins couple more strongly.", "The magnetic order is undecided, since the lowest states are too close to rank with confidence. One of them has a net moment of 1.0 μB per formula unit, and the values are for another. Spins are opposed in all of the Cr–Cr pairs at 4.69 Å and in all at 4.88 Å. The spins form alternating (010) layers, 3.8 Å apart.", "This is the lowest state found from 14 collinear starts. The list's distances and energies, per Cr, are from rougher runs with fewer k-points, on the structure relaxed from parallel spins. With the full k-points, and relaxed only where that promised a gain, this state lies 0.4 meV per Cr below parallel spins. Relaxing this order promised next to no gain, so its structure is the one to which the parallel start relaxed. The order that is lowest in the list has no final run to set against this one, so the pattern of the opposed spins is in doubt. The gap depends on the order: in r²SCAN+U and on the same k-points, another state, with a net moment of 1.0 μB per formula unit, has a gap that is 0.12 eV narrower. In the rougher runs, an opposed order at −0.5 meV per Cr has a gap in r²SCAN+U that is 0.30 eV wider than parallel spins'. The list leaves out further states, from −0.3 up.", "The electrons with a U may settle in several states, and this is the lowest that a search found in this cell."]}}